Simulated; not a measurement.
{"formula": "AgScP2Se6", "space_group": "P-31c", "property": "Raman spectrum", "method": {"name": "harmonic modes at Γ, from force constants by displacements in r²SCAN+rVV10, and Born charges and Raman tensors by perturbation theory in r²SCAN, with Placzek's formula for a powder's areas at 532 nm and 300 K, off resonance", "program": "The DFT code, with our own scripts for the modes, their symmetries and their areas", "known_error": "In our tests on 40 insulators, half of 110 measured Raman lines were met within 1.4%, and nine in ten within 7%; the line of largest area was the one that is measured strongest in 8 of 10 crystals (whose spectra we took from memory), and no efficiency was set against a measured one."}, "notes": ["Strongest means of largest area. Widths aren't calculated, and a narrow line may stand taller.", "Only a few kinds of bond are examined in naming a mode's motion, so it may also stretch others.", "The remaining notes are on the crystal's structure and ground state.", "r²SCAN+rVV10 puts Cu's and Ag's filled d levels too high, so such a compound's gap is typically 0.6 to 1.1 eV too narrow, and can close."], "caution": "Some of these results are doubtful; see the notes after them.", "values": {"lines_allowed_by_symmetry": 14, "strongest_line_cm-1": 218, "strongest_line_percent_of_area": 44, "strongest_line_efficiency_1e-9_per_cm_per_sr": 7400, "total_efficiency_1e-9_per_cm_per_sr": 17000, "lines": [{"frequency_cm-1": 23, "symmetry": "Eg", "area_percent_of_strongest": null, "kinetic_energy_and_motion": "Se 46%, Ag 44%"}, {"frequency_cm-1": 37, "symmetry": "Eg", "area_percent_of_strongest": null, "kinetic_energy_and_motion": "Ag 51%, Se 38%; stretches Ag–Se"}, {"frequency_cm-1": 77, "symmetry": "Eg", "area_percent_of_strongest": 4, "kinetic_energy_and_motion": "Se 96%; turns P₂Se₆ groups"}, {"frequency_cm-1": 107, "symmetry": "A1g", "area_percent_of_strongest": 6, "kinetic_energy_and_motion": "Se 100%; bends P₂Se₆ groups"}, {"frequency_cm-1": 115, "symmetry": "Eg", "area_percent_of_strongest": 7, "kinetic_energy_and_motion": "Se 91%; bends P₂Se₆ groups"}, {"frequency_cm-1": 118, "symmetry": "Eg", "area_percent_of_strongest": 6, "kinetic_energy_and_motion": "Se 89%; bends P₂Se₆ groups"}, {"frequency_cm-1": 145, "symmetry": "Eg", "area_percent_of_strongest": 8, "kinetic_energy_and_motion": "Se 86%; bends P₂Se₆ groups"}, {"frequency_cm-1": 155, "symmetry": "A1g", "area_percent_of_strongest": 34, "kinetic_energy_and_motion": "Se 99%; bends P₂Se₆ groups"}, {"frequency_cm-1": 160, "symmetry": "Eg", "area_percent_of_strongest": 35, "kinetic_energy_and_motion": "Se 93%; bends P₂Se₆ groups"}, {"frequency_cm-1": 218, "symmetry": "A1g", "area_percent_of_strongest": 100, "kinetic_energy_and_motion": "Se 97%"}, {"frequency_cm-1": 227, "symmetry": "Eg", "area_percent_of_strongest": 18, "kinetic_energy_and_motion": "Sc 74%, Se 26%; stretches Sc–Se"}, {"frequency_cm-1": 436, "symmetry": "Eg", "area_percent_of_strongest": 4, "kinetic_energy_and_motion": "P 80%, Se 19%; stretches P–Se antisymmetrically"}, {"frequency_cm-1": 443, "symmetry": "Eg", "area_percent_of_strongest": 1, "kinetic_energy_and_motion": "P 84%; stretches P–Se antisymmetrically"}, {"frequency_cm-1": 483, "symmetry": "A1g", "area_percent_of_strongest": 4, "kinetic_energy_and_motion": "P 96%; stretches P–Se symmetrically"}], "optical_modes_by_where_symmetry_allows_them": {"Raman": "4A1g + 10Eg", "infrared": "5A2u + 9Eu", "neither Raman nor infrared": "4A1u + 6A2g"}, "mean_electronic_permittivity": 7.61}, "structure": {"cell": {"a": 6.465, "c": 13.42}, "sites": [["Ag", "2c", "1/3", "2/3", 0.25], ["Sc", "2a", 0, 0, 0.25], ["P", "4f", "1/3", "2/3", 0.6668], ["Se", "12i", 0.0212, 0.3308, 0.6194]], "relaxed_in": "r²SCAN+rVV10", "starting_structure": "a calculated one from the Materials Project"}, "ground_state": {"method": "r²SCAN+rVV10", "program": "dft", "energy_above_hull_meV_per_atom": 0, "magnetic_order": "none"}, "notes_on_the_results": {"notes": ["Its lines under 50 cm⁻¹ aren't counted among the strongest, in the shares or in the efficiencies. They lie close to the laser's own line, and their areas go nearly as the inverse square of an unsure frequency. As calculated, and in percent of the strongest line above 50 cm⁻¹, those areas are 2 at 23 and 6 at 37 cm⁻¹.", "In the vibration at 218 cm⁻¹, with the largest move of an atom taken as 0.1 Å, the first-order changes of length include +0.08 Å for P–Se (2.19 Å long), +0.09 Å for P–P (2.23 Å long), −0.05 Å for Sc–Se (2.72 Å long) and −0.03 Å for Ag–Se (2.89 Å long).", "With a least direct gap of only 1.80 eV in r²SCAN+rVV10, the Raman strengths are rough, and in our test a gap of 1.2 eV gave ZnO the wrong strongest line. They grow fast as a gap narrows, so any error in the gap shows in them, and a laser of 2.33 eV that is near the real gap, or above it, gives other strengths, by resonance.", "A separate calculation of its harmonic spectrum, by frozen waves, found no imaginary mode at its own wavevectors."]}, "run_times": {"this_property": ["r²SCAN+rVV10 finite-difference Γ-point phonons with their ground state (20 atoms, 48 k-points): 2.5 min on 16 vCPUs (AMD EPYC).", "r²SCAN DFPT permittivity and Born charges with their ground state (20 atoms, 48 k-points, further k-points of its own for the field's response): 80 s on 16 vCPUs (AMD EPYC).", "r²SCAN DFPT Raman tensors and χ⁽²⁾ with their ground state (20 atoms, 32 k-points, 108-point k-mesh for the density and further k-points of its own for the field's response): 3.7 min on 16 vCPUs (AMD EPYC).", "Together these used 2.0 vCPU-hours."]}}